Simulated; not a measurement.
{"material": "amorphous SiO₂/largely crystalline HfO₂ with an oxide layer of 75% C and 25% Al", "family": "dipole layers between amorphous silica and largely crystalline hafnia", "design": {"dopant": "C", "codopant": "Al", "share": 25}, "added_cations_1e14_per_cm2": {"Al": 1.81, "C": 5.44}, "method": "Learned potentials made this structure. NEP89 quenched the two films, and PET-MAD relaxed them, and then, with every mass set to 25 u, melted the middle of the stack at 5000 K, held it at 3200 K for 4.5 ps, cooled it to 1400 K in 9 ps and then to 100 K, and relaxed it. r²SCAN at 500 eV (PAW, Γ point, dipole correction) then relaxed it for up to 12 steps, towards 0.12 eV/Å. Atoms tagged 0 stayed where the potentials put them, and those tagged 2 moved as one body. The undoped stacks' and crystalline oxides' values were calculated beforehand in the DFT code, with the same PAW files. A threshold shift is the vacuum step of a blank, which is the same stack with a layer of HfO₂, less this stack's. In trials with C alone, no chain of bonds joined the silica to the hafnia in 12 of 16 cells. The shift of such a cell is that of two separate faces with the oxide between them, and not of a bonded gate stack. About half of the carbon was free CO₂.", "check_against_measurements": "This method missed its check: for six elements, differences between mean shifts were 0.32 V off, where 0.25 was allowed and predicting no change gives 0.44. That supports a large change's direction, and not its size. The other quantities are unchecked. Measured with Al alone, in other stacks: +40 mV for each 10¹⁴/cm² (Suarez-Segovia et al., IEEE Electron Device Letters), and +0.12 V for 0.56 nm of its oxide (Zheng et al., IEEE Transactions on Electron Devices, 2022). No measured shift was compared for C.", "limits": "There is no silicon channel, gate metal or fixed charge, and the layer was put at the interface by hand. The potentials have no explicit long-range electrostatics. PET-MAD's energies favour large dipoles more than r²SCAN's do, so it probably exaggerates differences between layers. The slab's free faces can set its gap. The melt's height is fixed by an assumed volume for each oxide, which the added thickness mostly repeats.", "note": "This is one small glass. Its step scatters from glass to glass by 0.6 to 1.2 V, depending on the layer, so only the mean of many is a prediction. A state's shares are as the DFT code divides it among the atoms, and another division would give other shares.", "zero_of_the_shifts": "The blank only adds HfO₂ to HfO₂, which should shift nothing, yet its vacuum step lies 0.26 ± 0.05 V from that of the stack with no layer, for an unknown cause. So the zero of these shifts is unsure by about that much, and those from the blank were mostly more negative than the measured ones.", "threshold_shift_of_all_cells_V": {"mean": -0.354, "standard_error": 0.119, "cells": 121, "mean_from_the_stack_with_no_layer": -0.088}, "left_out_of_the_mean_because": "the gap was under 0.2 eV", "r2SCAN": {"vacuum_step_hafnia_less_silica_eV": -1.158, "slab_gap_eV": 0.039, "highest_filled_state_shares": {"Si": 0.0, "O": 0.96, "Hf": 0.04, "C": 0.0, "Al": 0.0}, "lowest_empty_state_shares": {"Si": 0.0, "O": 0.96, "Hf": 0.04, "C": 0.0, "Al": 0.0}, "threshold_shift_V": -0.35, "largest_force_left_eV_per_angstrom": 0.285, "dopants": {"Al": {"effective_coordination_number": 3.96, "oxygen_bond_angstrom": 1.77, "share_of_its_oxygens_on_Si": 0.0, "share_of_its_oxygens_on_Hf": 0.86}, "C": {"effective_coordination_number": 2.47, "oxygen_bond_angstrom": 1.234, "share_of_its_oxygens_on_Si": 0.27, "share_of_its_oxygens_on_Hf": 0.47}}, "Si_O_Si_bridges": 45, "oxygens_on_one_Si": 7, "O_O_bonds": 0}, "structure_from_the_learned_potentials": {"cell_angstrom": [10.5, 10.5, 30.0], "elements": "Si O O O O O O Si O Si O O Si O Si Si O O O O O O O Si O Si Si Si O Si O O Si O Si O O O Si Si O O O O O O Si Si O O O O O O Si Si O O O O O Si Si O O O O Si O Si O Si O Hf Hf O Hf Hf Hf O O Hf Hf O O Hf Hf O Hf O O O O O O O Hf O Hf Hf O O O Hf O O O O O O Hf O O Hf O O O Hf O O O Hf O O O Hf O Hf O O O O O O O Hf Hf O Hf Hf O O O O O O O O O C Al O C C O O O O O Al O O C C O O C", "tags": "00010101010100010110011010101001110000010110100111100011001011001011111012222121222122121121212221111221221122111111122222211221112121211221211111111111111111111111111", "positions_angstrom": [[4.192, 7.309, 6.299], [10.113, 2.678, 6.975], [5.676, 0.878, 5.177], [4.146, 4.575, 11.96], [7.445, 2.252, 6.682], [4.085, 7.17, 12.337], [2.158, 2.069, 6.453], [6.645, 7.98, 11.551], [2.629, 6.923, 6.071], [10.316, 4.893, 12.121], [1.363, 6.406, 8.399], [2.273, 6.261, 10.823], [7.486, 5.762, 8.633], [6.693, 7.176, 8.52], [5.198, 10.013, 5.996], [8.378, 0.319, 9.821], [8.448, 8.192, 6.432], [7.617, 5.151, 10.089], [8.231, 8.037, 11.255], [10.499, 6.681, 6.032], [5.989, 3.708, 5.309], [2.945, 2.604, 10.944], [0.198, 7.856, 10.241], [3.377, 1.341, 7.249], [8.719, 2.05, 11.742], [1.363, 6.176, 6.771], [10.333, 1.915, 11.896], [5.959, 2.256, 6.059], [6.294, 9.338, 12.459], [1.162, 3.162, 7.135], [6.44, 9.789, 7.017], [8.784, 5.235, 12.479], [0.939, 6.438, 9.945], [9.533, 10.201, 10.828], [8.837, 1.728, 7.279], [5.156, 6.067, 5.939], [8.263, 9.516, 8.835], [6.666, 4.734, 7.679], [5.213, 7.354, 9.137], [0.123, 7.257, 13.882], [4.788, 8.552, 5.392], [5.294, 1.937, 11.682], [4.65, 6.042, 9.895], [4.737, 2.256, 7.159], [7.032, 0.723, 10.59], [1.644, 3.34, 8.69], [6.424, 5.077, 6.085], [6.988, 1.915, 11.771], [6.855, 3.608, 12.054], [4.243, 1.346, 15.321], [0.304, 0.845, 12.983], [8.926, 6.031, 7.95], [8.643, 1.626, 8.887], [3.774, 10.405, 6.665], [4.101, 2.944, 12.01], [7.393, 5.071, 11.695], [4.245, 7.67, 7.896], [7.83, 5.786, 5.584], [5.584, 8.36, 10.367], [1.404, 4.589, 6.448], [10.358, 8.52, 12.769], [9.73, 8.659, 11.245], [8.938, 6.659, 6.439], [8.978, 0.225, 6.667], [0.317, 3.407, 12.399], [2.813, 1.052, 8.746], [0.005, 5.257, 10.537], [2.004, 2.125, 9.74], [0.631, 1.672, 10.457], [3.771, 5.957, 11.257], [6.499, 6.422, 12.052], [8.029, 9.513, 7.225], [7.013, 0.828, 13.237], [9.578, 1.518, 24.397], [4.33, 9.352, 23.296], [0.831, 7.913, 24.82], [6.079, 1.516, 24.397], [9.618, 0.396, 20.634], [9.578, 6.768, 24.396], [2.37, 9.908, 15.885], [2.58, 8.235, 23.003], [7.828, 9.354, 23.299], [2.579, 6.764, 24.393], [4.332, 4.663, 21.27], [0.825, 5.472, 24.762], [0.829, 4.101, 23.294], [3.676, 0.26, 17.183], [7.824, 5.474, 24.769], [2.593, 0.424, 20.705], [7.82, 9.538, 21.204], [7.83, 2.667, 24.823], [7.824, 8.326, 17.311], [6.079, 2.987, 23.008], [2.548, 8.822, 12.455], [7.83, 7.916, 24.823], [4.328, 7.913, 24.822], [7.827, 4.104, 23.297], [4.413, 8.794, 17.18], [7.806, 8.513, 19.314], [6.18, 0.647, 20.74], [7.914, 1.553, 20.563], [2.579, 2.984, 23.002], [4.327, 2.664, 24.821], [3.168, 7.944, 15.844], [7.824, 0.225, 24.772], [9.567, 0.265, 22.812], [7.779, 4.509, 21.167], [2.546, 6.276, 16.925], [0.831, 2.663, 24.821], [2.574, 0.26, 22.811], [2.466, 5.547, 20.669], [6.078, 9.902, 19.164], [10.241, 10.017, 15.368], [1.251, 10.0, 14.078], [1.405, 7.862, 14.659], [0.861, 9.78, 21.243], [9.301, 9.853, 19.056], [0.829, 9.351, 23.295], [9.577, 8.239, 23.008], [6.074, 0.264, 22.811], [0.825, 0.222, 24.764], [4.329, 4.102, 23.294], [2.575, 5.51, 22.81], [4.04, 6.061, 15.349], [4.331, 1.484, 20.784], [6.079, 6.765, 24.396], [6.073, 5.513, 22.81], [6.067, 5.344, 20.49], [10.062, 4.093, 19.088], [2.519, 3.979, 19.244], [4.329, 0.222, 24.767], [0.901, 1.559, 20.122], [6.08, 8.238, 23.008], [4.194, 9.405, 21.171], [9.566, 5.514, 22.81], [9.647, 5.379, 20.527], [8.67, 8.923, 15.729], [9.578, 2.989, 23.008], [2.579, 1.515, 24.394], [4.46, 8.494, 19.396], [4.328, 5.471, 24.766], [8.579, 6.77, 19.696], [3.419, 6.876, 19.6], [0.904, 4.085, 21.254], [1.205, 1.938, 17.314], [0.596, 5.922, 13.115], [3.841, 2.747, 13.646], [7.209, 9.484, 14.434], [2.947, 10.034, 18.919], [3.421, 5.501, 16.335], [0.945, 3.246, 19.67], [4.143, 1.933, 17.977], [7.905, 0.688, 16.686], [3.659, 1.57, 14.238], [9.332, 7.258, 14.82], [0.434, 3.054, 15.438], [7.527, 1.665, 17.074], [2.865, 0.781, 13.654], [4.047, 8.49, 14.062], [4.045, 3.619, 18.35], [6.043, 7.314, 19.911], [3.657, 4.326, 16.705], [6.863, 10.076, 13.378], [3.507, 8.198, 12.934], [0.778, 6.546, 20.643], [5.497, 4.39, 18.908], [0.804, 2.51, 16.381]]}, "structure_after_r2SCAN": {"cell_angstrom": [10.5, 10.5, 30.0], "elements": "Si O O O O O O Si O Si O O Si O Si Si O O O O O O O Si O Si Si Si O Si O O Si O Si O O O Si Si O O O O O O Si Si O O O O O O Si Si O O O O O Si Si O O O O Si O Si O Si O Hf Hf O Hf Hf Hf O O Hf Hf O O Hf Hf O Hf O O O O O O O Hf O Hf Hf O O O Hf O O O O O O Hf O O Hf O O O Hf O O O Hf O O O Hf O Hf O O O O O O O Hf Hf O Hf Hf O O O O O O O O O C Al O C C O O O O O Al O O C C O O C", "tags": "00010101010100010110011010101001110000010110100111100011001011001011111012222121222122121121212221111221221122111111122222211221112121211221211111111111111111111111111", "positions_angstrom": [[4.192, 7.309, 6.299], [10.113, 2.678, 6.975], [5.676, 0.878, 5.177], [4.13, 4.619, 11.977], [7.445, 2.252, 6.682], [4.058, 7.23, 12.355], [2.158, 2.069, 6.453], [6.648, 7.98, 11.552], [2.629, 6.923, 6.071], [10.306, 4.922, 12.123], [1.363, 6.406, 8.399], [2.262, 6.296, 10.833], [7.486, 5.762, 8.633], [6.693, 7.176, 8.52], [5.198, 10.013, 5.996], [8.361, 0.324, 9.816], [8.448, 8.192, 6.432], [7.611, 5.167, 10.096], [8.232, 8.033, 11.26], [10.499, 6.681, 6.032], [5.989, 3.708, 5.309], [2.956, 2.647, 10.917], [0.195, 7.879, 10.24], [3.377, 1.341, 7.249], [8.709, 2.072, 11.727], [1.363, 6.176, 6.771], [10.315, 1.95, 11.893], [5.959, 2.256, 6.059], [6.318, 9.323, 12.492], [1.162, 3.162, 7.135], [6.44, 9.789, 7.017], [8.773, 5.243, 12.484], [0.934, 6.46, 9.943], [9.51, 10.217, 10.84], [8.837, 1.728, 7.279], [5.156, 6.067, 5.939], [8.263, 9.516, 8.835], [6.666, 4.734, 7.679], [5.213, 7.354, 9.137], [0.113, 7.287, 13.881], [4.788, 8.552, 5.392], [5.272, 1.948, 11.736], [4.642, 6.058, 9.912], [4.737, 2.256, 7.159], [7.013, 0.739, 10.586], [1.644, 3.34, 8.69], [6.424, 5.077, 6.085], [6.977, 1.926, 11.77], [6.843, 3.616, 12.041], [4.15, 1.456, 15.34], [0.258, 0.894, 13.017], [8.926, 6.031, 7.95], [8.643, 1.626, 8.887], [3.774, 10.405, 6.665], [4.091, 2.987, 11.996], [7.383, 5.081, 11.698], [4.245, 7.67, 7.896], [7.83, 5.786, 5.584], [5.588, 8.364, 10.371], [1.404, 4.589, 6.448], [10.348, 8.551, 12.775], [9.72, 8.674, 11.239], [8.938, 6.659, 6.439], [8.978, 0.225, 6.667], [0.309, 3.435, 12.407], [2.813, 1.052, 8.746], [-0.001, 5.283, 10.542], [2.01, 2.128, 9.735], [0.649, 1.672, 10.482], [3.757, 6.0, 11.268], [6.49, 6.431, 12.071], [8.029, 9.513, 7.225], [7.015, 0.837, 13.23], [9.765, 1.643, 24.43], [4.517, 9.476, 23.329], [1.018, 8.037, 24.853], [6.266, 1.641, 24.43], [9.815, 0.445, 20.669], [9.765, 6.892, 24.429], [2.295, 10.006, 15.935], [2.767, 8.36, 23.036], [8.014, 9.479, 23.332], [2.766, 6.889, 24.426], [4.563, 4.891, 21.273], [1.012, 5.596, 24.796], [1.016, 4.226, 23.327], [3.64, 0.401, 17.14], [8.011, 5.599, 24.802], [2.754, 0.594, 20.749], [7.957, 9.66, 21.232], [8.017, 2.791, 24.856], [7.966, 8.286, 17.402], [6.266, 3.112, 23.041], [2.482, 8.861, 12.418], [8.017, 8.04, 24.857], [4.515, 8.037, 24.855], [8.014, 4.229, 23.33], [4.412, 8.988, 17.171], [7.872, 8.588, 19.361], [6.349, 0.751, 20.781], [8.092, 1.644, 20.582], [2.766, 3.109, 23.035], [4.514, 2.788, 24.855], [3.143, 8.047, 15.849], [8.011, 0.35, 24.805], [9.754, 0.39, 22.845], [7.989, 4.466, 21.209], [2.612, 6.309, 16.874], [1.018, 2.788, 24.854], [2.761, 0.385, 22.844], [2.671, 5.688, 20.7], [6.245, 10.012, 19.189], [10.172, 9.986, 15.356], [1.198, 10.047, 14.082], [1.399, 7.893, 14.679], [1.051, 9.909, 21.254], [9.468, 9.827, 19.152], [1.016, 9.476, 23.328], [9.764, 8.364, 23.041], [6.261, 0.389, 22.845], [1.012, 0.347, 24.798], [4.516, 4.227, 23.328], [2.762, 5.635, 22.843], [4.339, 6.316, 15.524], [4.53, 1.648, 20.786], [6.266, 6.889, 24.429], [6.26, 5.638, 22.843], [6.378, 5.54, 20.513], [10.227, 4.287, 19.099], [2.705, 4.128, 19.291], [4.516, 0.346, 24.8], [1.047, 1.713, 20.129], [6.267, 8.362, 23.041], [4.35, 9.597, 21.174], [9.753, 5.639, 22.844], [9.766, 5.469, 20.604], [8.62, 8.9, 15.721], [9.765, 3.113, 23.041], [2.766, 1.64, 24.428], [4.531, 8.692, 19.361], [4.515, 5.595, 24.799], [8.404, 6.74, 19.975], [3.406, 7.115, 19.6], [1.072, 4.244, 21.254], [1.151, 2.593, 17.27], [0.588, 5.957, 13.116], [3.772, 2.803, 13.632], [7.114, 9.555, 14.52], [3.03, 10.218, 18.96], [3.66, 5.671, 16.406], [1.108, 3.397, 19.644], [4.194, 2.053, 18.006], [8.046, 0.722, 16.77], [3.582, 1.644, 14.226], [9.307, 7.269, 14.803], [0.058, 3.984, 15.756], [7.902, 1.772, 17.145], [2.827, 0.818, 13.653], [3.945, 8.593, 14.058], [4.219, 3.738, 18.392], [6.041, 7.463, 19.885], [3.981, 4.516, 16.788], [6.839, 10.094, 13.405], [3.443, 8.26, 12.913], [0.912, 6.66, 20.696], [5.665, 4.517, 19.025], [0.592, 3.308, 16.522]]}, "run_times": ["melt and quench of 2 cells with the learned potential PET-MAD, 64 runs (167 atoms): 2,160 to 5,905 s each on 4 vCPUs (AMD EPYC, Intel Xeon).", "r²SCAN relaxation, 125 runs (167 atoms): 148 to 845 s each on 16 vCPUs (AMD EPYC, Intel Xeon).", "HSE06 single point, 4 runs (167 atoms): 375 to 515 s each on 16 vCPUs (AMD EPYC)."]}